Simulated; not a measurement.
{"formula": "CaHgO2", "space_group": "R-3m", "property": "relaxed structure and formation energy", "method": {"name": "r²SCAN", "program": "our DFT code", "known_error": "On oxides and halides in our tests, it missed measured formation enthalpies by 0.07 eV per atom and volumes by 1% on average. Its competing phases and elements may have used one too. Put on one zero, their energies agreed within 0.13 meV per atom in nine of ten, but about one magnetic run in fifty ended in another state."}, "notes": ["A learned potential took the relaxation's first steps, and DFT finished it. No distortion of lower symmetry was looked for, except any that an order of spins or orbitals brings, so the crystal may be unstable against one.", "The values with spin–orbit coupling rest on a further run, with no atom moved. All the others leave it out. In our tests on six compounds, our DFT code and VASP differed by 0.01 eV per atom on average in the coupling's effect on the formation energy.", "The hull is built from a list of measured and predicted phases of these elements, in the same method. Most of those were relaxed by a learned potential and then loosely by DFT, which in a few left the potential's cell as it was.", "The formation energy is relative to fcc Ca, solid Hg and O₂ molecules.", "The relaxed crystal is itself among the listed phases, one from the Materials Project.", "The gap in r²SCAN is typically 20 to 30% too narrow, by our tests."], "structure": {"cell": {"a": 3.575, "c": 18.699}, "sites": [["Ca", "3a", 0, 0, 0], ["Hg", "3b", 0, 0, 0.5], ["O", "6c", 0, 0, 0.3949]], "relaxed_in": "r²SCAN", "before_relaxation": {"source": "a calculated one from the Materials Project", "space_group": "R-3m", "cell": {"a": 3.589, "c": 18.784}, "sites": [["Ca", "3a", 0, 0, 0], ["Hg", "3b", 0, 0, 0.5], ["O", "6c", 0, 0, 0.3943]]}}, "values": {"formation_energy_eV_per_atom": -1.921, "energy_above_hull_meV_per_atom": 0, "cohesive_energy_eV_per_atom": 3.98, "band_gap_eV": 2.82, "gap_is_direct": false, "least_direct_gap_eV": 3.33, "density_g_per_cm3": 6.56, "volume_Å3_per_atom": 17.24, "magnetic_order": "none", "formation_energy_with_spin_orbit_eV_per_atom": -1.935, "band_gap_with_spin_orbit_eV": 2.8, "least_direct_gap_with_spin_orbit_eV": 3.25, "dimensions_of_bonding": 3, "is_polar": false, "nearest_neighbours_Å": {"Hg–O": 1.97, "Ca–O": 2.36}, "neighbours": {"Ca": "6 O at 2.36 Å [CaO₆ octahedron, angles 82 to 98°]", "Hg": "2 O at 1.97 Å (180° apart)", "O": "1 Hg at 1.97 Å and 3 Ca at 2.36 Å"}, "shortest_distances_of_other_pairs_Å": {"Ca–Ca": 3.57, "Hg–Hg": 3.57, "Ca–Hg": 3.74}, "lowest_mixture_of_other_formulas": [{"formula": "CaO", "space_group": "Fm-3m", "share_of_atoms": 0.5, "formation_energy_eV_per_atom": -3.219, "structure_is_from": "the Materials Project"}, {"formula": "HgO", "space_group": "Pnma", "share_of_atoms": 0.5, "formation_energy_eV_per_atom": -0.403, "structure_is_from": "the Materials Project"}], "energy_above_that_mixture_meV_per_atom": -110}, "notes_on_the_results": {"notes": ["Through its 6 O, Ca shares edges with 6 Ca. That count leaves out Hg.", "Learned potentials relaxed some other structures of this formula and put them higher, and DFT didn't calculate them. The nearest is in space group P4/mmm, and is estimated to lie about 150 meV per atom higher.", "No moments survive from a start with parallel spins.", "The band gap is indirect, from the zone-boundary point k = (0, 0, 1.5) to Γ. The least direct gap lies at the zone-boundary point k = (0.5, 0, 0.5). Here k is in the reciprocal axes of the conventional cell."]}, "run_times": {"relaxation_and_ground_state": ["Our DFT code, r²SCAN single point, 3 runs (4 atoms): from 5 s (108 k-points) to 6 s (578 k-points) on 4 vCPUs (AMD EPYC), summing to 17 s.", "Our DFT code, r²SCAN relaxation (4 atoms, 196 k-points, 7 steps): 8 s on 4 vCPUs (AMD EPYC).", "Our DFT code, r²SCAN single point with band energies, 2 runs (4 atoms, 196 k-points): 5 s (bands at 11 k-points) and 6 s (bands at 98 k-points) on 4 vCPUs.", "Our DFT code, r²SCAN+SOC single point with band energies (4 atoms, 108 k-points, bands at 9 k-points): 7 s on 4 vCPUs (AMD EPYC).", "Together these used 2.9 vCPU-minutes."]}}